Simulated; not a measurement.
{"film": "amorphous In–Ga–Zn oxide (In:Ga:Zn = 4:2:3)", "defect": "one H in an oxygen vacancy", "method": "Plane-wave PAW DFT in VASP 6.6.1, with the potentials In_d, Ga_d_GW, Zn, O and H, at 450 eV, in a periodic amorphous cell of about 72 metal atoms, made self-consistent at the one k-point (¼, ¼, ¼). Each run begins with a rough one in PBEsol, which in a charged cell gives a BRMIX warning, as it starts from neutral atoms. Every run is a single point at a structure that r²SCAN relaxed in our DFT code, in a cell that a learned potential had quenched. A defect's structure is a minimum from a search about one site. It needn't be the lowest there, nor its charge the stable one. The cell has one defect for about 100 O, and a uniform background cancels any charge. Its O are matched to the perfect film's by the least movement, which also names any vacant site, and a distance from the defect is from the nearest of that site and its H. r²SCAN and LAK are meta-GGAs, and HSE06 is a screened hybrid. A quadrupole coupling, as NMR sees it, is C_Q = eQV_zz/h, where V_zz is the largest principal value in size of the electric field gradient at the nucleus, with the atoms at rest and no spin. η is that tensor's asymmetry, from 0 to 1, and near 1 the sign of C_Q means little. Q is 2.85783 for ²H, −25.58 for ¹⁷O, 772 for ¹¹⁵In, 107 for ⁷¹Ga and 122 for ⁶⁷Zn, in mb (Pyykkö, Mol. Phys. 116, 1328, 2018), the last good to 8%. The cores are frozen, so their polarisation is left out. The atoms described are any H, any hydroxyl's O, the nearest metal to any H on metal and, where electrons are trapped, the nearby metal or pair of metals whose spheres gain most s electrons in r²SCAN. Beside an H, those must also match the metals that hold the electrons in our DFT code. If that leaves no O or no metal, the most changed one is added, which is that within 4 Å whose 1s level the defect moves most, up or down. In, Ga and Zn count as bonded to O within 2.65, 2.35 and 2.5 Å, and to H within 2.45, 2.2 and 2.25, and H to O within 1.3.", "film's_making": "The film is modelled by 6 cubic, periodic and stoichiometric cells of 168 atoms, with no surface and no hydrogen of their own. A learned potential cooled each from a melt, at 10 K/ps from 1,900 to 700 K, at no pressure. 2 more of this film's cells were dropped for beginning to crystallise. r²SCAN relaxed the cells to zero pressure, though a cube keeps a shear stress of about 1 GPa, and aged them: it put a vacancy (neutral, and +2) or a proton at each O, or a hydride beside each metal atom, relaxed, undid that and relaxed again, and kept any form that was over 0.04 eV lower with no O–O or metal–metal bond. A wider search can still find lower ones. A sputtered or ALD film isn't made so, and its structure may differ.", "known_errors": "Against PySCF's r²SCAN with all electrons in 11 small molecules, the gradients at In, Ga and Zn were on average 10 to 12% too small with the usual potentials, and 2 to 4% with semicore ones, which free the next s and p shells. With either they were about 4% too small at O, and 3% too large at H. In four cells of amorphous InGaZnO₄, semicore potentials raised In's by 10%, Ga's by 9% and Zn's by 4%. No value here is corrected for that. In five defects' cells with the usual potentials, a cutoff of 600 eV or four k-points moved an element's in r²SCAN by under 1% on average. No larger cell was tried, and no second code has repeated a film.", "lab_check": "Against seven measured couplings of Zn, Ga and O in crystalline oxides and hydroxides, r²SCAN's median miss was 20%, which misses our bar of 15%, LAK's 20% and HSE06's 18%. r²SCAN's were 20 to 26% too small at three Ga, 43% at the one Zn, and up to 17% too large at three O. With semicore potentials, which we tried afterwards, its median miss was 18%. We found none at In or H, or in a film.", "series": "Quadrupole couplings: single H atoms in oxygen vacancies in amorphous In–Ga–Zn oxide (In:Ga:Zn = 4:2:3)", "cell": {"name": "cell 1, site 120", "atoms_with_no_defect": "In32 Ga16 Zn24 O96", "side_Å": 12.83, "film's_density_g/cm³": 6.04}, "charge": "−1", "hydrogen_is": "H on metal", "metals_about_the_vacant_site_in_the_perfect_film": "InGaZn", "atoms_within_4_Å_of_the_defect_or_described_below,_by_their_numbers_in_this_cell,_xyz_in_Å": "the vacant site: 0.33 -0.16 -2.69; H 167: 0.00 0.00 0.00; Ga 44: 0.54 -1.46 0.17; Zn 70: 1.38 0.33 -4.07; In 26: 0.81 1.40 -1.87; Zn 57: 0.76 1.10 1.66; Ga 45: -2.19 1.20 -0.05; O 140: 1.37 -1.55 -4.50; O 106: 2.15 -0.10 1.30; O 82: -0.90 2.21 -0.84; O 163: -2.08 0.32 1.58; O 123: -0.98 -2.47 -0.52; In 22: -2.31 -0.84 -3.20; O 77: -1.30 -0.21 -4.95; In 7: 1.49 -2.77 -2.90; O 116: -2.62 -0.13 -1.30; O 89: 1.81 -2.15 -0.95; O 135: 0.51 -2.46 1.79; O 119: 2.12 2.24 -0.38; O 100: -1.49 -2.75 -3.34; O 108: 0.13 0.00 3.34; O 79: -0.20 2.62 2.12; Zn 58: -0.21 -1.61 -5.70; O 129: 1.05 1.27 -5.80; O 159: 3.42 0.67 -4.27; O 93: 3.77 -0.01 -1.45; O 153: 0.92 3.50 -2.65; O 84: -1.94 2.66 -3.72; Zn 66: -3.47 -1.44 -0.25; Zn 65: -1.48 1.48 3.16; In 0: 3.75 1.12 0.34; Zn 49: -2.83 -1.19 2.50", "about_this_form": ["Its H is bonded as at charge +1, and metals nearby trap the two further electrons. Except in Ga-rich films with no In, such forms nearly always lie over their site's form at +1 in HSE06, even with the Fermi level at the conduction edge."], "nuclei": [{"nucleus": "²H of atom 167", "is": "an H on metal", "neighbours_(and_how_many_O_each_metal_has)": "Ga at 1.57 Å (3 O), Zn at 2.13 Å (3 O); nearest O at 2.52 and 2.53 Å", "C_Q_MHz": {"r²SCAN": 0.073, "LAK": 0.076, "HSE06": 0.073}, "η": {"r²SCAN": 0.12, "LAK": 0.11, "HSE06": 0.12}}, {"nucleus": "¹⁷O of atom 163", "is": "the most changed O within 4 Å", "neighbours_(and_how_many_O_each_metal_has)": "Ga at 1.86 Å (4 O), Zn at 1.92 Å (4 O), Zn at 2.05 Å (5 O)", "from_the_defect_Å": 2.64, "in_the_perfect_film": "Ga at 1.90 Å (4 O), Zn at 1.96 Å (4 O), Zn at 2.08 Å (4 O), Zn at 2.14 Å (4 O)", "moved_from_there_Å": 0.34, "in_the_perfect_film_in_r²SCAN": {"C_Q_MHz": 3.61, "η": 0.74}, "C_Q_MHz": {"r²SCAN": 5.37, "LAK": 5.09, "HSE06": 5.5}, "η": {"r²SCAN": 0.89, "LAK": 0.91, "HSE06": 0.91}}, {"nucleus": "⁷¹Ga of atom 44", "is": "the nearest metal to an H on metal", "neighbours": "O at 1.82, 1.91 and 1.95 Å; H at 1.57 Å; nearest metal Zn at 2.97 Å", "from_the_defect_Å": 1.57, "in_the_perfect_film": "O at 1.80, 1.81, 1.84 and 1.92 Å; nearest metal In at 2.92 Å", "moved_from_there_Å": 0.33, "in_the_perfect_film_in_r²SCAN": {"C_Q_MHz": 20.3, "η": 0.76}, "C_Q_MHz": {"r²SCAN": -24.5, "LAK": -24.6, "HSE06": -25.0}, "η": {"r²SCAN": 0.8, "LAK": 0.81, "HSE06": 0.8}}, {"nucleus": "¹¹⁵In of atom 26", "is": "a metal with a share of the trapped electrons", "neighbours": "O at 2.14, 2.15 and 2.24 Å; nearest metal Zn at 2.52 Å", "from_the_defect_Å": 1.83, "in_the_perfect_film": "O at 2.05, 2.07, 2.11, 2.14 and 2.25 Å; nearest metal Zn at 3.17 Å", "moved_from_there_Å": 0.42, "s_electrons_gained_in_r²SCAN": 0.22, "in_the_perfect_film_in_r²SCAN": {"C_Q_MHz": -218, "η": 0.47}, "C_Q_MHz": {"r²SCAN": -454, "LAK": -465, "HSE06": -478}, "η": {"r²SCAN": 0.34, "LAK": 0.33, "HSE06": 0.33}}, {"nucleus": "⁶⁷Zn of atom 70", "is": "a metal with a share of the trapped electrons", "neighbours": "O at 1.93, 2.00 and 2.08 Å; nearest metal In at 2.52 Å", "from_the_defect_Å": 1.8, "in_the_perfect_film": "O at 1.93, 1.94, 1.95 and 2.05 Å; nearest metal Zn at 2.88 Å", "moved_from_there_Å": 0.32, "s_electrons_gained_in_r²SCAN": 0.05, "in_the_perfect_film_in_r²SCAN": {"C_Q_MHz": -17.5, "η": 0.66}, "C_Q_MHz": {"r²SCAN": 15.9, "LAK": 16.5, "HSE06": 16.6}, "η": {"r²SCAN": 0.49, "LAK": 0.51, "HSE06": 0.52}}], "other_atoms_within_4_Å": {"columns": "the atom (and its neighbours), its distance from the defect in Å, C_Q in MHz in the perfect film in r²SCAN, the same here in r²SCAN, LAK and HSE06, and η here in r²SCAN", "rows": ["Zn 57 (3 O and 1 H, was 4 O) 2.13 30.0 -46.3 -46.6 -48.7 0.68", "Ga 45 (4 O) 2.50 -8.4 14.8 14.7 15.2 0.91", "O 140 (InZn2, was In2Zn2) 2.51 -3.17 -3.26 -3.04 -3.49 0.82", "O 106 (In2Zn, was InGaZn) 2.52 -3.40 1.79 1.74 1.79 0.21", "O 82 (In2Ga) 2.53 4.57 4.77 4.46 4.98 0.50", "O 123 (InGa2) 2.71 -4.77 -4.19 -4.04 -4.31 0.77", "In 22 (5 O) 2.78 -155 352 347 371 0.27", "O 77 (InZn2, was In2Zn2) 2.80 2.12 -2.41 -2.38 -2.52 0.79", "In 7 (4 O) 2.86 367 304 300 321 0.87", "O 116 (InGaZn) 2.93 5.57 5.94 5.58 6.14 0.63", "O 89 (In2Ga) 2.96 5.09 5.59 5.15 5.89 0.19", "O 135 (In2Ga2) 3.08 2.84 1.86 1.74 2.00 0.96", "O 119 (In3) 3.11 4.37 3.56 3.21 3.85 0.34", "O 100 (InGaZn) 3.24 4.29 3.99 3.75 4.15 0.30", "O 108 (Ga2Zn2, was InGa2Zn) 3.34 -2.29 -2.43 -2.31 -2.53 0.45", "O 79 (Zn4) 3.37 -2.55 -3.10 -2.95 -3.15 0.48", "Zn 58 (4 O) 3.39 13.7 18.1 18.4 18.4 0.79", "O 129 (In2GaZn) 3.50 2.68 3.22 3.05 3.38 0.61", "O 159 (In3Zn) 3.56 -2.37 -2.94 -2.81 -3.16 0.38", "O 93 (In3) 3.66 -4.11 -4.08 -3.85 -4.28 0.97", "O 153 (In3Zn) 3.70 -2.53 2.14 2.06 2.24 0.69", "O 84 (In2Ga) 3.76 5.04 6.13 5.77 6.39 0.45", "Zn 66 (3 O, was 4 O) 3.77 -24.5 47.4 48.2 47.9 0.69", "Zn 65 (5 O, was 4 O) 3.79 20.5 13.8 14.4 13.9 0.35", "In 0 (6 O, was 5 O) 3.93 270 -133 -131 -140 0.45", "Zn 49 (4 O) 3.96 9.6 15.8 16.2 16.1 0.28"]}, "run_times": ["r²SCAN ground state, with core levels and field gradients, in VASP, 2 runs (168 atoms): 425 to 562 s each on 16 vCPUs (Intel Xeon).", "LAK ground state, with core levels and field gradients, in VASP (168 atoms): 774 s on 16 vCPUs (Intel Xeon).", "HSE06 ground state, with core levels and field gradients, in VASP (168 atoms): 4,011 s on 16 vCPUs (Intel Xeon)."]}